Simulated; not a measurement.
{"formula": "C13H9ClN2O2", "space_group": "P2_1", "property": "electric field gradients and quadrupole couplings", "method": {"name": "r²SCAN+rVV10", "program": "dft", "known_error": "In our tests on 74 crystals, 83 quadrupole couplings of various elements lay typically 10% from the measured ones, and within 25% four times in five, though small ones can be far off."}, "notes": ["The gradients are for atoms at rest. Vzz is the tensor's principal value of largest size. A coupling is the size of eQVzz/h, for the isotope's tabulated quadrupole moment Q (Stone, IAEA, INDC(NDS)-0833, 2021). A site's number counts its element's sites in the structure's order.", "Our tests had no ²H, and no ¹⁴N in a molecule. Where water or a CH₃, NH₃ or NH₄ group turns, a measured coupling is an average, and can be far smaller.", "The remaining notes are on the crystal's structure and ground state.", "In a crystal of molecules, the gap in r²SCAN+rVV10 was typically 35 to 45% narrower than by G₀W₀ in our tests."], "values": {"sites": {"C1": {"Vzz_1e21_V_per_m2": 3.18, "asymmetry": 0.07}, "C2": {"Vzz_1e21_V_per_m2": -2.37, "asymmetry": 0.61}, "C3": {"Vzz_1e21_V_per_m2": 2.56, "asymmetry": 0.27}, "C4": {"Vzz_1e21_V_per_m2": 3.61, "asymmetry": 0.09}, "C5": {"Vzz_1e21_V_per_m2": -2.03, "asymmetry": 0.44}, "C6": {"Vzz_1e21_V_per_m2": 3.01, "asymmetry": 0.08}, "C7": {"Vzz_1e21_V_per_m2": 5.17, "asymmetry": 0.31}, "C8": {"Vzz_1e21_V_per_m2": 1.42, "asymmetry": 0.38}, "C9": {"Vzz_1e21_V_per_m2": -3.65, "asymmetry": 0.63}, "C10": {"Vzz_1e21_V_per_m2": 3.8, "asymmetry": 0.13}, "C11": {"Vzz_1e21_V_per_m2": 2.65, "asymmetry": 0.29}, "C12": {"Vzz_1e21_V_per_m2": -3.71, "asymmetry": 0.46}, "C13": {"Vzz_1e21_V_per_m2": 2.37, "asymmetry": 0.31}, "H1": {"Vzz_1e21_V_per_m2": 2.78, "asymmetry": 0.05, "isotope": "2H", "quadrupole_coupling_size_MHz": 0.192, "highest_NQR_line_MHz": 0.147}, "H2": {"Vzz_1e21_V_per_m2": 2.87, "asymmetry": 0.05, "isotope": "2H", "quadrupole_coupling_size_MHz": 0.198, "highest_NQR_line_MHz": 0.151}, "H3": {"Vzz_1e21_V_per_m2": 2.86, "asymmetry": 0.07, "isotope": "2H", "quadrupole_coupling_size_MHz": 0.198, "highest_NQR_line_MHz": 0.152}, "H4": {"Vzz_1e21_V_per_m2": 2.45, "asymmetry": 0.06, "isotope": "2H", "quadrupole_coupling_size_MHz": 0.17, "highest_NQR_line_MHz": 0.13}, "H5": {"Vzz_1e21_V_per_m2": 2.92, "asymmetry": 0.03, "isotope": "2H", "quadrupole_coupling_size_MHz": 0.202, "highest_NQR_line_MHz": 0.153}, "H6": {"Vzz_1e21_V_per_m2": 2.86, "asymmetry": 0.03, "isotope": "2H", "quadrupole_coupling_size_MHz": 0.197, "highest_NQR_line_MHz": 0.149}, "H7": {"Vzz_1e21_V_per_m2": 2.81, "asymmetry": 0.07, "isotope": "2H", "quadrupole_coupling_size_MHz": 0.194, "highest_NQR_line_MHz": 0.149}, "H8": {"Vzz_1e21_V_per_m2": 3.11, "asymmetry": 0.1, "isotope": "2H", "quadrupole_coupling_size_MHz": 0.215, "highest_NQR_line_MHz": 0.167}, "H9": {"Vzz_1e21_V_per_m2": 2.78, "asymmetry": 0.08, "isotope": "2H", "quadrupole_coupling_size_MHz": 0.192, "highest_NQR_line_MHz": 0.148}, "O1": {"Vzz_1e21_V_per_m2": -16.5, "asymmetry": 0.17, "isotope": "17O", "quadrupole_coupling_size_MHz": 10.2, "highest_NQR_line_MHz": 3.05}, "O2": {"Vzz_1e21_V_per_m2": 13.4, "asymmetry": 0.42, "isotope": "17O", "quadrupole_coupling_size_MHz": 8.28, "highest_NQR_line_MHz": 2.4}, "N1": {"Vzz_1e21_V_per_m2": -10.5, "asymmetry": 0.3, "isotope": "14N", "quadrupole_coupling_size_MHz": 5.2, "highest_NQR_line_MHz": 4.3}, "N2": {"Vzz_1e21_V_per_m2": -10.5, "asymmetry": 0.27, "isotope": "14N", "quadrupole_coupling_size_MHz": 5.21, "highest_NQR_line_MHz": 4.26}, "Cl": {"Vzz_1e21_V_per_m2": 34.3, "asymmetry": 0.12, "Vzz_axis": "towards a neighbouring C", "isotope": "35Cl", "quadrupole_coupling_size_MHz": 67.7, "highest_NQR_line_MHz": 34.0}}}, "structure": {"cell": {"a": 3.698, "b": 5.716, "c": 25.142, "beta": 93.63}, "sites": [["C", "2a", 0.0412, 0, 0.1242], ["C", "2a", 0.0957, 0.9296, 0.1773], ["C", "2a", 0.1421, 0.856, 0.0833], ["C", "2a", 0.0841, 0.6077, 0.6464], ["C", "2a", 0.0977, 0.6775, 0.6994], ["C", "2a", 0.2522, 0.7115, 0.1891], ["C", "2a", 0.2224, 0.6712, 0.553], ["C", "2a", 0.2202, 0.7524, 0.6074], ["C", "2a", 0.2981, 0.6407, 0.0961], ["C", "2a", 0.2386, 0.9, 0.7131], ["C", "2a", 0.3548, 0.5664, 0.1488], ["C", "2a", 0.366, 0.9741, 0.6222], ["C", "2a", 0.3702, 0.0459, 0.6755], ["H", "2a", -0.0284, 0.4382, 0.635], ["H", "2a", 0.0833, 0.6681, 0.8849], ["H", "2a", 0.0986, 0.9096, 0.0421], ["H", "2a", 0.1016, 0.4977, 0.5445], ["H", "2a", 0.2885, 0.6585, 0.2303], ["H", "2a", 0.2396, 0.9529, 0.7544], ["H", "2a", 0.4778, 0.3979, 0.158], ["H", "2a", 0.5163, 0.5469, 0.4485], ["H", "2a", 0.5172, 0.7159, 0.3137], ["O", "2a", 0.3546, 0.7841, 0.5171], ["O", "2a", 0.4996, 0.62, 0.4128], ["N", "2a", -0.0281, 0.5198, 0.7367], ["N", "2a", 0.0204, 0.5868, 0.7845], ["Cl", "2a", 0.425, 0.4586, 0.0453]], "relaxed_in": "r²SCAN+rVV10", "starting_structure": "a measured one from the Crystallography Open Database"}, "ground_state": {"method": "r²SCAN+rVV10", "program": "dft", "energy_above_hull_meV_per_atom": 337, "magnetic_order": "none"}, "notes_on_the_results": {"notes": ["Among the atoms of Cl, Vzz lies along 2 different directions.", "By Löwdin's projections, Cl's p orbital along the axis of Vzz holds 1.28 electrons, and the two across it 1.93 each on average. These counts move charge from anions to cations, so they compare only between sites with like neighbours, and to about 0.03 electron. In our tests such counts followed large changes of a gradient, but not always those of about 10%.", "The remaining notes are on the crystal's structure and ground state.", "Its volume ends 7% smaller than in the measured structure from which it began. The calculation leaves out thermal and zero-point expansion."]}, "run_times": {"this_property": ["r²SCAN+rVV10 single point with electric field gradients (54 atoms, 80 k-points): 22 s on 16 vCPUs (Intel Xeon).", "r²SCAN+rVV10 single point (54 atoms, 80 k-points): 45 s on 16 vCPUs (Intel Xeon).", "Together these used 18 vCPU-minutes."]}}